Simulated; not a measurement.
{"series": "Binding of HO₂⁻, to give Mn(III) with n × peroxide, at a net charge of +3 − n", "what_changes": "the number of ligands, n", "about": "These values are gathered from the members' own records, and the series may have further members that aren't given here. A pair of members is compared in the methods that have both. The methods disagree on it if two put it in opposite orders, each by more than any stated margin, and it's otherwise too close to tell if one is within that margin. Signs are counted likewise. A percentage is null where the mean size is within the margin. Agreement between methods doesn't show that they're right.", "quantities": [{"quantity": "log₁₀ K of binding, with 12 outer waters", "methods_and_checks": ["Single points in def2-TZVPD and SMD water, with any CCSD(T) in a local approximation (DLPNO) and near its basis limit, on B3LYP-D4's structures and vibrations of the lowest forms that a learned potential proposed, at 25 °C. Any CCSD(T) has ωB97M-V's outer waters. All methods share their arrangements, which scatter by about 6 kJ/mol a solute, so small differences between members may be chance. Against 553 binding constants that were measured, or follow from measured constants, ωB97M-V's values with 12 outer waters were 2.5 powers of ten off on average (50% of their mean size), with a mean error of +1.8. The other methods' average misses were: PBE0-D3(BJ) 3.3, r²SCAN-D4 2.9, CCSD(T) 2.5 (on 131). Between like-charged cases that differ only in the ion or the ligand, the 2741 changes were off by 67% of their measured mean size, and 92% of the 1754 of a power of ten or more had the right sign. Within one oxidation state, the 2708 changes were off by 67% of their measured mean size, and 92% of the 1736 of a power of ten or more had the right sign. The check of ωB97M-V, whose marks were 2 powers of ten, 50% and 85%, was missed."], "members": [{"member": "n = 1", "note": "[Mn(H₂O)₆]³⁺ + HO₂⁻ ⇌ [Mn(HO₂)(H₂O)₅]²⁺ + H₂O. Its record lists a doubt.", "ωB97M-V": 13.9, "PBE0-D3(BJ)": 14.1, "r²SCAN-D4": 13.9}, {"member": "n = 2", "note": "[Mn(HO₂)(H₂O)₅]²⁺ + HO₂⁻ ⇌ [Mn(HO₂)₂(H₂O)₄]⁺ + H₂O. Its record lists a doubt.", "ωB97M-V": 8.1, "PBE0-D3(BJ)": 7.5, "r²SCAN-D4": 7.9}, {"member": "n = 3", "note": "[Mn(HO₂)₂(H₂O)₄]⁺ + HO₂⁻ ⇌ [Mn(HO₂)₂(H₂O₂)(OH)(H₂O)₂] + H₂O.", "ωB97M-V": 5.3, "PBE0-D3(BJ)": 5.3, "r²SCAN-D4": 4.8}], "agreement": {"margin": 0.5, "all methods": {"on_each_member's_sign": {"agree": 3, "disagree": 0}, "on_each_pair's_order": {"agree": 3, "disagree": 0}}, "PBE0-D3(BJ) against ωB97M-V": {"on_each_member's_sign": {"agree": 3, "disagree": 0}, "on_each_pair's_order": {"agree": 3, "disagree": 0}, "mean_difference": -0.133, "mean_absolute_difference_as_percent_of_the_mean_size": 2.9, "mean_absolute_difference_in_changes_between_members_as_percent_of_their_mean_size": 9.3}, "r²SCAN-D4 against ωB97M-V": {"on_each_member's_sign": {"agree": 3, "disagree": 0}, "on_each_pair's_order": {"agree": 3, "disagree": 0}, "mean_difference": -0.233, "mean_absolute_difference_as_percent_of_the_mean_size": 2.6, "mean_absolute_difference_in_changes_between_members_as_percent_of_their_mean_size": 5.8}}}, {"quantity": "log₁₀ K of binding, with no outer waters", "methods_and_checks": ["Single points in def2-TZVPD and SMD water, with any CCSD(T) in a local approximation (DLPNO) and near its basis limit, on B3LYP-D4's structures and vibrations of the lowest forms that a learned potential proposed, at 25 °C. Each species' form was chosen by ωB97M-V, allowing for outer waters, and so needn't be its lowest without them, or in another method. Against 553 binding constants that were measured, or follow from measured constants, ωB97M-V's values with no outer waters were 9.3 powers of ten off on average (185% of their mean size), with a mean error of +9.3. The other methods' average misses were: PBE0-D3(BJ) 10.0, r²SCAN-D4 10.1, LC-ωPBE-D3(BJ) 10.4, CCSD(T) 9.1 (on 188). Between like-charged cases that differ only in the ion or the ligand, the 2741 changes were off by 121% of their measured mean size, and 93% of the 1754 of a power of ten or more had the right sign. Within one oxidation state, the 2708 changes were off by 120% of their measured mean size, and 93% of the 1736 of a power of ten or more had the right sign. The check of ωB97M-V, whose marks were 2 powers of ten, 50% and 85%, was missed."], "members": [{"member": "n = 1", "note": "[Mn(H₂O)₆]³⁺ + HO₂⁻ ⇌ [Mn(HO₂)(H₂O)₅]²⁺ + H₂O. Its record lists a doubt.", "ωB97M-V": 32.9, "PBE0-D3(BJ)": 34.8, "r²SCAN-D4": 36.7, "LC-ωPBE-D3(BJ)": 33.0}, {"member": "n = 2", "note": "[Mn(HO₂)(H₂O)₅]²⁺ + HO₂⁻ ⇌ [Mn(HO₂)₂(H₂O)₄]⁺ + H₂O. Its record lists a doubt.", "ωB97M-V": 18.3, "PBE0-D3(BJ)": 18.9, "r²SCAN-D4": 20.8, "LC-ωPBE-D3(BJ)": 18.4}, {"member": "n = 3", "note": "[Mn(HO₂)₂(H₂O)₄]⁺ + HO₂⁻ ⇌ [Mn(HO₂)₂(H₂O₂)(OH)(H₂O)₂] + H₂O.", "ωB97M-V": 13.5, "PBE0-D3(BJ)": 13.8, "r²SCAN-D4": 14.2, "LC-ωPBE-D3(BJ)": 13.8}], "agreement": {"margin": 0.5, "all methods": {"on_each_member's_sign": {"agree": 3, "disagree": 0}, "on_each_pair's_order": {"agree": 3, "disagree": 0}}, "PBE0-D3(BJ) against ωB97M-V": {"on_each_member's_sign": {"agree": 3, "disagree": 0}, "on_each_pair's_order": {"agree": 3, "disagree": 0}, "mean_difference": 0.933, "mean_absolute_difference_as_percent_of_the_mean_size": 4.3, "mean_absolute_difference_in_changes_between_members_as_percent_of_their_mean_size": 8.2}, "r²SCAN-D4 against ωB97M-V": {"on_each_member's_sign": {"agree": 3, "disagree": 0}, "on_each_pair's_order": {"agree": 3, "disagree": 0}, "mean_difference": 2.33, "mean_absolute_difference_as_percent_of_the_mean_size": 10.8, "mean_absolute_difference_in_changes_between_members_as_percent_of_their_mean_size": 16.0}, "LC-ωPBE-D3(BJ) against ωB97M-V": {"on_each_member's_sign": {"agree": 3, "disagree": 0}, "on_each_pair's_order": {"agree": 3, "disagree": 0}, "mean_difference": 0.167, "mean_absolute_difference_as_percent_of_the_mean_size": 0.8, "mean_absolute_difference_in_changes_between_members_as_percent_of_their_mean_size": 1.0}}}, {"quantity": "the product's shortest bond from the centre to that ligand, in Å", "methods_and_checks": ["B3LYP-D4 in C-PCM water, with no outer waters. Each species' form was chosen by ωB97M-V, allowing for outer waters, and so needn't be its lowest without them, or in another method."], "members": [{"member": "n = 1", "note": "In [Mn(HO₂)(H₂O)₅]²⁺.", "B3LYP-D4": 1.846}, {"member": "n = 2", "note": "In [Mn(HO₂)₂(H₂O)₄]⁺.", "B3LYP-D4": 1.884}, {"member": "n = 3", "note": "In [Mn(HO₂)₂(H₂O₂)(OH)(H₂O)₂].", "B3LYP-D4": 1.895}]}]}